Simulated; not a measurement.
{"formula": "La5Y7", "space_group": "C2/m", "property": "relaxed structure and formation energy", "method": {"name": "r²SCAN", "program": "dft", "known_error": "On alloys and other crystals with few anions or none in our tests, it missed measured formation enthalpies by 0.05 eV per atom and volumes by 1.5% on average. Its competing phases and elements may have used any of our builds. Put on one zero, their energies agreed within 0.13 meV per atom in nine of ten, but about one magnetic run in fifty ended in another state."}, "notes": ["A learned potential took the relaxation's first steps, and DFT finished it. No distortion of lower symmetry was looked for, except any that an order of spins or orbitals brings, so the crystal may be unstable against one.", "The hull is built from a list of measured and predicted phases of these elements, in the same method. Most of those were relaxed by a learned potential and then loosely by DFT, which in a few left the potential's cell as it was.", "In our tests the cohesive energies of 22 transition metals missed by 0.4 eV per atom on average, and a compound carries its elements' errors in proportion.", "The states at the Fermi level are averaged over about 0.1 eV.", "A label such as La1 counts that element's sites, in the structure's order.", "The formation energy is relative to double hcp La and hcp Y (ferromagnetic in r²SCAN, unlike the real metal; the moments lower that metal by about 40 meV per Y atom).", "Our list of phases has no other structure of this formula, so none was compared.", "r²SCAN can give a metal moments that are too large, or that the real one lacks, and can choose the wrong order."], "values": {"formation_energy_eV_per_atom": 0.013, "energy_above_hull_meV_per_atom": 13, "cohesive_energy_eV_per_atom": 4.03, "band_gap_eV": 0.0, "states_at_fermi_level_per_eV_per_atom": 1.08, "unenhanced_sommerfeld_coefficient_mJ_per_K2_per_mol_of_atoms": 2.54, "density_g_per_cm3": 5.15, "volume_Å3_per_atom": 35.36, "magnetic_order": "antiferromagnetic", "kind_of_order_is_decided_in_this_method": true, "net_moment_μB_per_formula_unit": 0.0, "dimensions_of_bonding": 3, "is_polar": false, "nearest_neighbours_Å": {"La–Y": 3.61}, "neighbours": {"La1": "10 Y (4 at 3.63, 2 at 3.64 and 4 at 3.72 Å) and 2 La at 3.71 Å [cuboctahedron]", "La2": "6 Y at 3.61 to 3.74 Å and 6 La (2 at 3.69, 2 at 3.71 and 2 at 3.73 Å) [cuboctahedron]", "La3": "8 Y at 3.62 to 3.73 Å and 4 La (2 at 3.69 and 2 at 3.71 Å) [anticuboctahedron]", "Y1": "6 La (2 at 3.66 and 4 at 3.70 Å) and 6 Y (4 at 3.68 and 2 at 3.71 Å) [cuboctahedron]", "Y2": "4 La (1 at 3.61, 1 at 3.64 and 2 at 3.73 Å) and 8 Y at 3.63 to 3.71 Å [anticuboctahedron]", "Y3": "5 La (1 at 3.62, 2 at 3.70 and 2 at 3.72 Å) and 7 Y (2 at 3.63, 3 at 3.69 and 2 at 3.71 Å) [cuboctahedron]", "Y4": "7 La at 3.63 to 3.74 Å and 5 Y (2 at 3.67, 1 at 3.69 and 2 at 3.71 Å) [anticuboctahedron]"}, "lowest_mixture_of_other_formulas": [{"formula": "Y", "share_of_atoms": 0.583}, {"formula": "La", "share_of_atoms": 0.417}], "energy_above_that_mixture_meV_per_atom": 13}, "structure": {"cell": {"a": 19.257, "b": 3.707, "c": 13.507, "beta": 118.34}, "sites": [["La", "2a", 0, 0, 0], ["La", "4i", 0.1649, 0, 0.4963], ["La", "4i", 0.3058, 0, 0.2506], ["Y", "2d", 0, 0.5, 0.5], ["Y", "4i", 0.0263, 0, 0.7505], ["Y", "4i", 0.3341, 0, 0.0038], ["Y", "4i", 0.3628, 0, 0.7526]], "relaxed_in": "r²SCAN", "before_relaxation": {"source": "a calculated one from the Alexandria database", "space_group": "C2/m", "cell": {"a": 18.998, "b": 3.665, "c": 13.406, "beta": 118.43}, "sites": [["La", "2a", 0, 0, 0], ["La", "4i", 0.1657, 0, 0.4984], ["La", "4i", 0.307, 0, 0.2512], ["Y", "2d", 0, 0.5, 0.5], ["Y", "4i", 0.0265, 0, 0.751], ["Y", "4i", 0.3338, 0, 0.0033], ["Y", "4i", 0.3622, 0, 0.7516]]}}, "notes_on_the_results": {"notes": ["The relaxed crystal is itself among the listed phases, one from Alexandria."]}, "run_times": {"relaxation_and_ground_state": ["The learned potential PET-MAD, first guess at the structure, which DFT may not use (12 atoms): 13 s on 4 vCPUs (AMD EPYC).", "r²SCAN single point, 2 runs (12 atoms): 23 s (90 k-points, light settings) and 2.1 min (24 k-points, spin-polarised) on 4 vCPUs (AMD EPYC).", "r²SCAN single point, 12 runs (spin-polarised, light settings): from 26 s (12 atoms, 90 k-points) to 2.1 min (24 atoms, 48 k-points) on 16 vCPUs (AMD EPYC), summing to 15 min.", "r²SCAN relaxation, 4 runs (12 atoms, spin-polarised): from 1.7 min (120 k-points, 5 steps) to 3.7 min (240 k-points, 2 steps) on 16 vCPUs (AMD EPYC), summing to 11 min.", "r²SCAN single point, 2 runs (24 atoms, 48 k-points, spin-polarised, light settings): 3.2 to 4.7 min each on 16 vCPUs (AMD EPYC).", "r²SCAN single point with band energies (12 atoms, 240 k-points, bands at 157 k-points, spin-polarised): 4.4 min on 16 vCPUs (AMD EPYC).", "Together these used 10 vCPU-hours."]}}